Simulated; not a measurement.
{"formula": "Mn2Pd2Au", "space_group": "C2/m", "property": "Bader charges", "method": {"name": "r²SCAN, with Bader's analysis of the density", "program": "our DFT code", "known_error": "In our tests on over 100 crystals, our DFT code's and VASP's mean charges of an element differed by 0.01 e in the median, and by about 0.3 e at most, in perchlorates, where our DFT code's match a calculation with all the electrons."}, "notes": ["A Bader charge is not an oxidation state: in a salt it's usually smaller, and in an alloy it also counts how the atoms share the space.", "Our own script averages the atoms' charges, and gives any maximum of the density on a bond between two like atoms of a non-metal or metalloid to those atoms.", "Electrons between the atoms, as in an electride, count as an atom's unless the density has a maximum there.", "The values leave out spin–orbit coupling.", "The remaining notes are on the crystal's structure and ground state.", "r²SCAN can give a metal moments that are too large, or that the real one lacks, and can choose the wrong order.", "r²SCAN's large moments on Mn made several metals' volumes over 5% too large in our tests."], "structure": {"cell": {"a": 8.713, "b": 3.91, "c": 6.124, "beta": 132.63}, "sites": [["Mn", "4i", 0.4095, 0, 0.2108], ["Pd", "4i", 0.2005, 0, 0.612], ["Au", "2a", 0, 0, 0]], "relaxed_in": "r²SCAN", "starting_structure": "a calculated one from the Alexandria database"}, "values": {"mean_charges_e": {"Mn": 0.85, "Pd": -0.51, "Au": -0.7}, "mean_basin_volumes_Å3": {"Mn": 11.4, "Pd": 17.2, "Au": 19.5}}, "ground_state": {"method": "r²SCAN", "program": "our DFT code", "energy_above_hull_meV_per_atom": 50, "magnetic_order": "antiferromagnetic"}, "run_times": {"this_property": ["Our DFT code, r²SCAN single point with Bader charges (10 atoms, 648 k-points, spin-polarised): 39 s on 16 vCPUs (AMD EPYC)."]}}